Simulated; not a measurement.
{"formula": "NaCa2Al4(CO3)4(OH)8Cl", "space_group": "P4/nmm", "property": "spin–orbit splittings at the band edges", "method": {"name": "r²SCAN with spin–orbit coupling", "program": "dft", "known_error": "In our tests on 11 semiconductors with no atom heavier than tellurium, r²SCAN's split-off energies were typically 5% under the measured ones (in Carrier and Wei, arXiv:cond-mat/0403409), while its gaps are usually too narrow, and its spin splittings have had only one test against measurement (Sakano et al., arXiv:1205.3005)."}, "notes": ["The bands, and so the gap, were made self-consistent with spin–orbit coupling, with no atom moved.", "The crystal has an inversion, which with time reversal keeps every level twofold, so no band's spins are split.", "The remaining notes are on the crystal's structure and ground state.", "The gap in r²SCAN+rVV10 is typically 20 to 30% too narrow, by our tests."], "structure": {"origin_choice": 2, "cell": {"a": 11.172, "c": 6.493}, "sites": [["Na", "2c", 0.25, 0.25, 0.0753], ["Ca", "4d", 0, 0, 0], ["Al", "8h", 0.0952, 0.9048, 0.5], ["H", "8i", 0.25, 0.5564, 0.2619], ["H", "8j", 0.121, 0.121, 0.4171], ["C", "8i", 0.25, 0.5115, 0.8449], ["O", "8i", 0.25, 0.0371, 0.0221], ["O", "8i", 0.25, 0.5937, 0.397], ["O", "8j", 0.0607, 0.0607, 0.3877], ["O", "16k", 0.0367, 0.6497, 0.2411], ["Cl", "2c", 0.25, 0.25, 0.5286]], "relaxed_in": "r²SCAN+rVV10", "starting_structure": "a measured one from the Crystallography Open Database"}, "values": {"r²SCAN_gap_without_the_coupling_eV": 6.01, "r²SCAN_gap_with_the_coupling_eV": 6.01, "valence_top_at": "A", "conduction_bottom_at": "Γ", "valence_spin_splitting_meV": 0, "valence_spin_splitting_coefficient_α_eV_Å": 0, "conduction_spin_splitting_meV": 0, "conduction_spin_splitting_coefficient_α_eV_Å": 0}, "ground_state": {"method": "r²SCAN+rVV10", "program": "dft", "energy_above_hull_meV_per_atom": 0, "magnetic_order": "none"}, "notes_on_the_results": {"notes": ["Without the coupling, neither edge is a threefold level that lies clear of the other bands, so no split-off energy is given."]}, "run_times": {"this_property": ["r²SCAN single point (80 atoms, 12 k-points): 25 s on 4 vCPUs (AMD EPYC).", "r²SCAN single point (80 atoms, 54 k-points): 15 s on 16 vCPUs (AMD EPYC).", "r²SCAN single point with band energies, 2 runs (80 atoms, 12 k-points): 19 s (bands at 12 k-points) and 25 s (bands at 31 k-points) on 16 vCPUs (AMD EPYC).", "r²SCAN+SOC single point with band energies (80 atoms, 12 k-points, with a search for the band edges over many further k-points): 59 s on 16 vCPUs (AMD EPYC).", "Together these used 33 vCPU-minutes."]}}